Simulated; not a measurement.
{"material": "amorphous Hf₀.₉Ga₀.₁O₁.₄₂N₀.₃₅ on 4H-SiC", "family": "amorphous insulators on GaN and silicon carbide", "design": {"channel": "4H-SiC", "host": "Hf", "guest": "Ga", "share": 0.1, "nitrogen": 0.2}, "what": "one cell of amorphous Hf₀.₉Ga₀.₁O₁.₄₂N₀.₃₅", "formula": "Ga4Hf35N14O55", "method": "Quenched from the melt with the learned potential PET-MAD, which also gave the vibrations, and relaxed with its cell in r²SCAN (our DFT code). The gap with vibrations is from one snapshot, so its difference from the gap at rest is noisy. A gap is at Γ. It passes over one filled level for every 20 anions, and up to as many empty ones that are spread over fewer than ten atoms. The optical permittivity is from r²SCAN in VASP.", "check_against_measurements": {"summary": "Barriers for holes were compared with 18 photoemission values from three groups, mostly of simple oxides on GaN. A change of insulator within one group's values was 0.63 eV off, against 1.03 eV for predicting no change, but among the metal oxides alone it was hardly better than predicting no change. Barriers for electrons failed the same check (1.6 eV off, no better than no change), and oxynitrides, the interface's own dipole and the other properties are unchecked.", "properties": {"barrier for holes": {"bar": "missed, with an error in a change of 0.63 eV, where 0.5 was allowed and predicting no change gives 1.03", "least_change_taken_as_resolved": "0.65 eV"}}, "failed": {"barrier for electrons": "an error in a change of 1.63 eV, against a bar of 0.50 and 1.60 for predicting no change"}}, "known_limit": "Against 12 measured cases on GaN and SiC, ten of this method's conduction edges were within about 0.8 eV, as often high as low. MgO's was about 3 eV too low, and that of an oxide of Al and Ti 1.5 eV too high. So a change in the barrier for electrons between insulators was no better than predicting none.", "caveats": ["By our own rule, a cell is partly crystallised if its cations' strongest Bragg peak is over half a perfect crystal's. Glassy ones have 0.15 to 0.4 of it, and some lie between.", "The hybrid's gaps of these glasses can miss those of real films by about 2 eV either way. Silica's is 9.9 eV against a measured 8.9 (Afanas'ev and Stesmans, 2000), and MgO's barriers on GaN are 2.3 eV for holes and 0.1 for electrons, against a measured 1.2 and 2.8 (Supardan and colleagues, 2019)."], "quench_ps": 13.8, "partly_crystallised": false, "density_g_cm3": 8.873, "optical_permittivity_zz": 4.532, "gap_ev": {"r2scan": 3.323, "hse06": 4.164, "dielectric_dependent_pbe0": 4.672, "dielectric_dependent_pbe0_with_vibrations": 4.773}, "cations": {"Ga": {"anions_around": 4.0, "median_bond_angstrom": 1.857}, "Hf": {"anions_around": 6.314, "median_bond_angstrom": 2.119}}, "largest_force_left_ev_angstrom": 0.046, "structure_from_learned_potential": {"lattice_angstrom": [[11.237, 0.0, 0.0], [0.0, 11.237, 0.0], [0.0, 0.0, 11.237]], "sites_fractional": [["O", 0.9465, 0.7821, 0.0043], ["O", 0.6606, 0.615, 0.6661], ["O", 0.9462, 0.1883, 0.0989], ["O", 0.3333, 0.9001, 0.6642], ["N", 0.4512, 0.9275, 0.4063], ["O", 0.9956, 0.5466, 0.3607], ["Hf", 0.1496, 0.1477, 0.2801], ["Hf", 0.0447, 0.4878, 0.9594], ["Hf", 0.2756, 0.5975, 0.4734], ["O", 0.9035, 0.4468, 0.062], ["Hf", 0.8744, 0.3236, 0.1964], ["O", 0.3101, 0.2495, 0.3395], ["N", 0.1652, 0.7091, 0.2926], ["Hf", 0.6447, 0.6949, 0.8459], ["Hf", 0.7907, 0.0106, 0.7931], ["O", 0.4074, 0.6259, 0.6065], ["Hf", 0.264, 0.291, 0.5171], ["O", 0.2733, 0.8834, 0.8815], ["N", 0.5358, 0.7953, 0.9401], ["O", 0.6358, 0.7935, 0.454], ["Hf", 0.7149, 0.2319, 0.4218], ["Hf", 0.5389, 0.4887, 0.6073], ["Hf", 0.624, 0.9407, 0.3366], ["O", 0.5057, 0.5299, 0.208], ["N", 0.1066, 0.2011, 0.4624], ["N", 0.9481, 0.8194, 0.2373], ["Hf", 0.043, 0.5591, 0.6755], ["O", 0.087, 0.6217, 0.0766], ["O", 0.7057, 0.3787, 0.1455], ["N", 0.8337, 0.3785, 0.3669], ["Ga", 0.9282, 0.7468, 0.848], ["O", 0.2015, 0.256, 0.6858], ["O", 0.1772, 0.0998, 0.8721], ["O", 0.6095, 0.5364, 0.4391], ["Hf", 0.5935, 0.2314, 0.1448], ["O", 0.7467, 0.6369, 0.9891], ["Hf", 0.2477, 0.0013, 0.0152], ["N", 0.0702, 0.985, 0.0798], ["O", 0.9238, 0.1529, 0.7696], ["Ga", 0.2907, 0.3065, 0.0625], ["N", 0.6296, 0.0772, 0.4435], ["O", 0.2717, 0.4932, 0.3194], ["O", 0.1159, 0.6636, 0.5458], ["Hf", 0.8129, 0.748, 0.1289], ["Hf", 0.2677, 0.0869, 0.6992], ["Hf", 0.8303, 0.2953, 0.6915], ["Ga", 0.2059, 0.3405, 0.8206], ["O", 0.8717, 0.0223, 0.9501], ["O", 0.3986, 0.426, 0.4937], ["O", 0.7031, 0.1616, 0.7118], ["Hf", 0.7481, 0.7984, 0.6038], ["N", 0.3405, 0.3206, 0.9075], ["Hf", 0.0045, 0.73, 0.3861], ["Hf", 0.1247, 0.5249, 0.229], ["O", 0.5145, 0.8121, 0.2124], ["O", 0.8356, 0.9572, 0.6057], ["O", 0.9466, 0.5799, 0.8364], ["O", 0.0614, 0.3144, 0.9059], ["O", 0.5651, 0.8351, 0.6893], ["O", 0.1566, 0.4975, 0.7966], ["O", 0.7978, 0.378, 0.8396], ["O", 0.5145, 0.3555, 0.7285], ["Hf", 0.4308, 0.4048, 0.3044], ["Hf", 0.9047, 0.0123, 0.1579], ["O", 0.4236, 0.0828, 0.7843], ["O", 0.7605, 0.179, 0.2412], ["O", 0.4289, 0.0116, 0.0004], ["O", 0.4172, 0.6847, 0.3835], ["O", 0.1825, 0.4284, 0.0835], ["Hf", 0.0042, 0.3566, 0.4503], ["O", 0.225, 0.1676, 0.1127], ["Hf", 0.7236, 0.4486, 0.9803], ["Hf", 0.9871, 0.0573, 0.5088], ["O", 0.2695, 0.8544, 0.1291], ["O", 0.5553, 0.2775, 0.3392], ["Hf", 0.5637, 0.1844, 0.816], ["O", 0.6322, 0.022, 0.8817], ["O", 0.1567, 0.448, 0.5343], ["O", 0.0524, 0.7516, 0.7371], ["O", 0.2733, 0.7922, 0.4868], ["Hf", 0.1547, 0.8381, 0.6188], ["O", 0.6936, 0.3675, 0.5648], ["N", 0.5967, 0.2836, 0.9647], ["Hf", 0.5778, 0.6545, 0.2993], ["N", 0.7361, 0.911, 0.1522], ["Hf", 0.0129, 0.1382, 0.9334], ["O", 0.8744, 0.2028, 0.5227], ["O", 0.9822, 0.0641, 0.3202], ["O", 0.111, 0.012, 0.6411], ["O", 0.5435, 0.0626, 0.204], ["O", 0.4313, 0.3118, 0.1498], ["Hf", 0.0918, 0.7984, 0.1251], ["Hf", 0.5645, 0.9183, 0.0694], ["Hf", 0.3218, 0.8364, 0.3011], ["Hf", 0.7897, 0.5135, 0.4771], ["O", 0.8595, 0.6864, 0.5152], ["Ga", 0.4794, 0.3993, 0.8914], ["N", 0.3652, 0.1458, 0.5548], ["O", 0.7518, 0.6478, 0.2624], ["O", 0.5753, 0.5283, 0.896], ["O", 0.2587, 0.0143, 0.3192], ["O", 0.038, 0.8792, 0.4825], ["Hf", 0.4352, 0.1088, 0.3981], ["Hf", 0.4527, 0.8067, 0.5448], ["O", 0.0543, 0.3404, 0.2673], ["Hf", 0.44, 0.9063, 0.8308], ["N", 0.7857, 0.8106, 0.7899], ["N", 0.9203, 0.4418, 0.6022]]}, "structure_after_r2scan": {"lattice_angstrom": [[11.382, -0.161, -0.073], [-0.161, 11.207, 0.309], [-0.073, 0.309, 11.165]], "sites_fractional": [["O", 0.9439, 0.783, 0.008], ["O", 0.6564, 0.6239, 0.6723], ["O", 0.9439, 0.181, 0.0999], ["O", 0.3413, 0.8814, 0.6697], ["N", 0.4531, 0.9252, 0.4061], ["O", 0.9832, 0.5496, 0.3586], ["Hf", 0.1517, 0.147, 0.285], ["Hf", 0.0438, 0.4894, 0.9591], ["Hf", 0.2781, 0.5925, 0.4678], ["O", 0.901, 0.4383, 0.0521], ["Hf", 0.871, 0.313, 0.1934], ["O", 0.3102, 0.2504, 0.3395], ["N", 0.169, 0.7046, 0.2988], ["Hf", 0.6344, 0.6989, 0.8522], ["Hf", 0.791, 0.0072, 0.7932], ["O", 0.4116, 0.6181, 0.6075], ["Hf", 0.2655, 0.2862, 0.5159], ["O", 0.2689, 0.9315, 0.8609], ["N", 0.5264, 0.7945, 0.9448], ["O", 0.6427, 0.797, 0.4563], ["Hf", 0.7126, 0.2314, 0.4282], ["Hf", 0.5457, 0.4924, 0.6059], ["Hf", 0.6221, 0.9525, 0.3401], ["O", 0.5212, 0.5395, 0.2118], ["N", 0.1076, 0.194, 0.4632], ["N", 0.9542, 0.8163, 0.2374], ["Hf", 0.0103, 0.5741, 0.676], ["O", 0.0799, 0.6209, 0.082], ["O", 0.7078, 0.3756, 0.1392], ["N", 0.8337, 0.3725, 0.3585], ["Ga", 0.9237, 0.7504, 0.8522], ["O", 0.2084, 0.2595, 0.6871], ["O", 0.177, 0.1257, 0.8812], ["O", 0.6163, 0.5418, 0.4428], ["Hf", 0.5869, 0.2361, 0.1487], ["O", 0.7404, 0.6356, 0.9982], ["Hf", 0.2522, 0.0164, 0.0193], ["N", 0.0713, 0.9848, 0.0719], ["O", 0.9274, 0.1482, 0.7674], ["Ga", 0.2875, 0.3205, 0.0628], ["N", 0.6181, 0.0781, 0.4537], ["O", 0.285, 0.5034, 0.2994], ["O", 0.1236, 0.6549, 0.556], ["Hf", 0.8153, 0.7373, 0.1359], ["Hf", 0.2601, 0.0836, 0.7208], ["Hf", 0.8351, 0.2927, 0.6864], ["Ga", 0.1938, 0.3481, 0.8152], ["O", 0.8659, 0.0198, 0.9539], ["O", 0.4011, 0.426, 0.4912], ["O", 0.7075, 0.1546, 0.7051], ["Hf", 0.7527, 0.7894, 0.6065], ["N", 0.3261, 0.3535, 0.9068], ["Hf", 0.0152, 0.7272, 0.3899], ["Hf", 0.1246, 0.5201, 0.234], ["O", 0.5088, 0.8186, 0.2135], ["O", 0.8413, 0.9523, 0.6027], ["O", 0.9281, 0.5828, 0.8415], ["O", 0.0536, 0.3182, 0.9061], ["O", 0.5652, 0.8359, 0.6971], ["O", 0.1322, 0.5023, 0.7852], ["O", 0.7875, 0.3652, 0.8317], ["O", 0.5189, 0.3511, 0.7261], ["Hf", 0.4348, 0.4105, 0.3021], ["Hf", 0.9091, 0.9997, 0.1578], ["O", 0.4325, 0.0947, 0.777], ["O", 0.7533, 0.174, 0.2489], ["O", 0.4309, 0.0105, 0.0002], ["O", 0.4221, 0.6832, 0.3841], ["O", 0.1744, 0.4317, 0.0858], ["Hf", 0.0035, 0.3476, 0.4491], ["O", 0.2277, 0.1735, 0.1155], ["Hf", 0.7257, 0.4457, 0.971], ["Hf", 0.9894, 0.0491, 0.5119], ["O", 0.2674, 0.8578, 0.1248], ["O", 0.5548, 0.2792, 0.3386], ["Hf", 0.5758, 0.1872, 0.8118], ["O", 0.6319, 0.0173, 0.8833], ["O", 0.1611, 0.4399, 0.4883], ["O", 0.0472, 0.759, 0.7405], ["O", 0.2791, 0.7873, 0.4865], ["Hf", 0.1633, 0.8326, 0.6204], ["O", 0.6995, 0.3657, 0.5595], ["N", 0.5898, 0.2816, 0.9647], ["Hf", 0.5808, 0.6663, 0.3033], ["N", 0.7382, 0.896, 0.1576], ["Hf", 0.0099, 0.1389, 0.9368], ["O", 0.8776, 0.197, 0.5205], ["O", 0.9846, 0.0586, 0.3195], ["O", 0.1167, 0.0042, 0.6454], ["O", 0.5488, 0.0614, 0.1972], ["O", 0.4304, 0.3243, 0.1468], ["Hf", 0.093, 0.7982, 0.1241], ["Hf", 0.5696, 0.9203, 0.0658], ["Hf", 0.3271, 0.8371, 0.2998], ["Hf", 0.7985, 0.5152, 0.4491], ["O", 0.8728, 0.679, 0.5376], ["Ga", 0.4771, 0.3939, 0.8868], ["N", 0.3507, 0.1317, 0.5575], ["O", 0.7602, 0.64, 0.2849], ["O", 0.5766, 0.5247, 0.8908], ["O", 0.2588, 0.0114, 0.3169], ["O", 0.0474, 0.876, 0.4835], ["Hf", 0.4289, 0.1067, 0.4079], ["Hf", 0.454, 0.8015, 0.5521], ["O", 0.0489, 0.3394, 0.266], ["Hf", 0.4466, 0.9151, 0.8267], ["N", 0.7818, 0.812, 0.7947], ["N", 0.926, 0.4359, 0.5938]]}, "run_times": ["r²SCAN and HSE06 on the channel's crystal in our DFT code (8 atoms): 8 s on 16 vCPUs (Intel Xeon).", "melt, quench and vibrations of the glass with PET-MAD, 6 runs (108 atoms): 1,229 to 2,431 s each on 4 vCPUs (AMD EPYC, Intel Xeon).", "r²SCAN relaxation of the glass in our DFT code, 6 runs (108 atoms): 190 to 1,023 s each on 16 vCPUs (AMD EPYC, Intel Xeon).", "levels of the glass in our DFT code, once with HSE06 and twice with dielectric-dependent PBE0, 6 runs (108 atoms): 527 to 1,532 s each on 16 vCPUs (AMD EPYC, Intel Xeon).", "melt and quench of the insulator on the channel with PET-MAD, 10 runs (287 atoms): 1,191 to 4,056 s each on 16 vCPUs (AMD EPYC).", "r²SCAN relaxation of the stack in our DFT code, 10 runs (383 atoms): 319 to 854 s each on 16 vCPUs (AMD EPYC, Intel Xeon)."]}